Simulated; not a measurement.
{"formula": "Ba2CuPO", "space_group": "P2_1/m", "property": "effective masses", "method": {"name": "r²SCAN without spin–orbit coupling or phonons, as the bare bands' conductivity masses, averaged over each edge's carriers at 300 K", "program": "The DFT code and BoltzTraP2 26.3.1"}, "notes": ["A carrier's mass is the harmonic mean over directions.", "The distance to the next band is the least at one k-point, among the states within 0.1 eV of the edge.", "The remaining notes are on the crystal's structure and ground state.", "r²SCAN binds monovalent Cu in oxides too weakly against divalent Cu and the metal, by about 0.1 eV for each Cu atom in our test against measurement. So it makes Cu₂O unstable against CuO and Cu, though the real one is stable.", "r²SCAN puts Cu's and Ag's filled d levels too high, so such a compound's gap is typically 0.6 to 1.1 eV too narrow, and can close."], "caution": "Some of these results are doubtful; see the notes after them.", "structure": {"cell": {"a": 6.925, "b": 4.108, "c": 8.755, "beta": 108}, "sites": [["Ba", "2e", 0.2034, 0.25, 0.3872], ["Ba", "2e", 0.2236, 0.25, 0.9672], ["Cu", "2e", 0.5178, 0.25, 0.7474], ["P", "2e", 0.6479, 0.25, 0.2955], ["O", "2e", 0.8316, 0.25, 0.8336]], "relaxed_in": "r²SCAN", "starting_structure": "a calculated one from the Alexandria database"}, "values": {"electron_mass_mₑ": 0.7, "electron_masses_by_direction_mₑ": {"along b": 0.43, "at 5° from [101]": 0.68, "at 9° from [10−1]": 2.1}, "electron_density_of_states_mass_mₑ": 2.6, "effective_density_of_conduction_states_at_300_K_per_cm3": 1e+20, "conduction_bottom_at": "Γ", "distance_to_the_next_conduction_band_eV": 0.0, "hole_mass_mₑ": 0.54, "hole_masses_by_direction_mₑ": {"along b": 0.19, "normal to the ab plane": 3.5, "along a": 7.3}, "hole_density_of_states_mass_mₑ": 1.6, "effective_density_of_valence_states_at_300_K_per_cm3": 4.9e+19, "valence_top_at": "Γ", "distance_to_the_next_valence_band_eV": 0.09}, "ground_state": {"method": "r²SCAN", "program": "dft", "energy_above_hull_meV_per_atom": 60, "magnetic_order": "none"}, "notes_on_the_results": {"notes": ["The gap of these bands, 0.77 eV, is well under HSE06's with spin–orbit coupling, 1.33, so a light band's mass is probably too light."], "on_the_method": {"known_error": "These bands' gap is far from HSE06's, which our tests don't cover, and a light band's mass can then be off by a factor of two or more."}}, "run_times": {"this_property": ["r²SCAN single point with band energies, 2 runs (10 atoms, 96 k-points): 12 s (bands at 1 k-point) and 21 s (bands at 63 k-points) on 4 vCPUs (AMD EPYC).", "r²SCAN single point with band energies, 5 runs (10 atoms, 96 k-points): from 9 s (bands at 157 k-points) to 14 s (bands at 320 k-points) on 16 vCPUs (AMD EPYC), summing to 58 s.", "BoltzTraP2, band interpolation and Boltzmann transport (10 atoms, 5 bands, 728 irreducible k-points): 19 s on 4 vCPUs (AMD EPYC).", "Together these used 19 vCPU-minutes."]}}